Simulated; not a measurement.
{"formula": "KYHP3O10", "space_group": "P-1", "property": "effective masses", "method": {"name": "r²SCAN without spin–orbit coupling or phonons, as the bare bands' conductivity masses, averaged over each edge's carriers at 300 K", "program": "The DFT code and BoltzTraP2 26.3.1", "known_error": "We have no test on bands as narrow as its holes', whose masses depend strongly on the functional, and whose real carriers often hop as small polarons, while in our tests the electrons' masses of 12 semiconductors were 8% off HSE06's."}, "notes": ["A carrier's mass is the harmonic mean over directions.", "The distance to the next band is the least at one k-point, among the states within 0.1 eV of the edge.", "A density-of-states mass gives the effective density of states at 300 K, and can lie under the conductivity mass where a band isn't parabolic.", "Coordinates of k are in the reciprocal axes of the conventional cell.", "The remaining notes are on the crystal's structure and ground state.", "The gap in r²SCAN is typically 20 to 30% too narrow, by our tests."], "structure": {"cell": {"a": 6.868, "b": 7.643, "c": 8.529, "alpha": 73.44, "beta": 73.69, "gamma": 82.37}, "sites": [["K", "2i", 0.2047, 0.2155, 0.0402], ["Y", "2i", 0.2244, 0.1279, 0.5112], ["H", "2i", 0.3152, 0.7031, 0.0763], ["P", "2i", 0.1471, 0.536, 0.6357], ["P", "2i", 0.3306, 0.7302, 0.8111], ["P", "2i", 0.3317, 0.8104, 0.3411], ["O", "2i", 0.0441, 0.3462, 0.3405], ["O", "2i", 0.1338, 0.9303, 0.3734], ["O", "2i", 0.1352, 0.334, 0.6718], ["O", "2i", 0.1942, 0.8939, 0.7557], ["O", "2i", 0.2581, 0.6456, 0.0061], ["O", "2i", 0.2825, 0.5609, 0.7514], ["O", "2i", 0.282, 0.6013, 0.4463], ["O", "2i", 0.4175, 0.8066, 0.1606], ["O", "2i", 0.4451, 0.2471, 0.2476], ["O", "2i", 0.469, 0.87, 0.4266]], "relaxed_in": "r²SCAN", "starting_structure": "a calculated one from the Materials Cloud three-dimensional crystals database, as copied in the data set Massive Atomic Diversity"}, "values": {"electron_mass_mₑ": 0.55, "electron_masses_by_direction_mₑ": {"at 9° from c": 0.51, "at 14° from b": 0.54, "at 13° from the normal to the bc plane": 0.61}, "electron_density_of_states_mass_mₑ": 0.54, "effective_density_of_conduction_states_at_300_K_per_cm3": 1e+19, "conduction_bottom_at": "Γ", "distance_to_the_next_conduction_band_eV": 0.58, "hole_mass_mₑ": 6.9, "hole_masses_by_direction_mₑ": {"at 8° from a": 4.1, "at 15° from c": 8.9, "at 8° from the normal to the ac plane": 13}, "hole_density_of_states_mass_mₑ": 5.5, "effective_density_of_valence_states_at_300_K_per_cm3": 3.3e+20, "valence_top_at": "zone-boundary point k = (0, 0, 0.5)", "distance_to_the_next_valence_band_eV": 0.11}, "ground_state": {"method": "r²SCAN", "program": "dft", "energy_above_hull_meV_per_atom": 0, "magnetic_order": "none"}, "run_times": {"this_property": ["r²SCAN single point with band energies, 5 runs (32 atoms, 24 k-points): from 18 s (bands at 74 k-points) to 51 s (bands at 299 k-points) on 16 vCPUs (AMD EPYC), summing to 2.7 min.", "BoltzTraP2, band interpolation and Boltzmann transport (32 atoms, 7 bands, 519 irreducible k-points): 9 s on 4 vCPUs (AMD EPYC).", "Together these used 44 vCPU-minutes."]}}